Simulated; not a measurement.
{"formula": "BaReCl6", "space_group": "R-3", "property": "band gap", "method": {"name": "HSE06, without phonons or spin–orbit coupling", "program": "dft", "known_error": "In our one test on a magnet of a 4d or 5d metal HSE06's gap was about 2 eV wider than the measured one, and in 44 magnetic insulators of 3d metals it missed by 0.7 eV on average."}, "notes": ["Whether the gap is direct is judged in the zone of the magnetic cell, which is twice as large as the crystal's primitive cell and folds its bands.", "Excitations within a partly filled d shell can absorb light far below this gap.", "Spin–orbit coupling, which is left out, may change this gap.", "The remaining notes are on the crystal's structure and ground state.", "The magnetic orders were compared without spin–orbit coupling, which is strong on Re, and can change which is lowest.", "r²SCAN+rVV10 can choose the wrong magnetic order, or give one to a crystal that really has none."], "values": {"band_gap_eV": 2.9, "gap_type": "indirect", "least_direct_gap_eV": 2.99, "band_gap_with_spin_orbit_eV": null}, "structure": {"cell": {"a": 6.508, "c": 18.135}, "sites": [["Ba", "3a", 0, 0, 0], ["Re", "3b", 0, 0, 0.5], ["Cl", "18f", 0.0086, 0.4085, 0.0921]], "relaxed_in": "r²SCAN+rVV10", "starting_structure": "a calculated one from the Alexandria database"}, "ground_state": {"method": "r²SCAN+rVV10", "program": "dft", "energy_above_hull_meV_per_atom": 23, "band_gap_eV": 1.82, "band_gap_with_spin_orbit_eV": 1.61, "magnetic_order": "antiferromagnetic"}, "notes_on_the_results": {"notes": ["HSE06 with spin–orbit coupling isn't set up here for magnets. The change that the coupling makes in r²SCAN+rVV10 would leave a gap of 2.69 eV, but what it does to this partly filled shell there needn't hold in HSE06."]}, "run_times": {"this_property": ["HSE06 single point with band energies (16 atoms, 18 k-points, bands at 8 k-points, spin-polarised): 57 s on 16 vCPUs (Intel Xeon)."]}}